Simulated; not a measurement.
{"material": "amorphous Ge₂₅Se₅₀Te₂₅", "nominal_atomic_percent": {"Ge": 25.0, "Se": 50.0, "Te": 25.0}, "how_its_cells_were_made": "A learned potential (a NEP) cooled 6 melts of about 100 atoms (starting temperature 1200 K) at 0.7 K/ps, under 0.3 GPa, and another, PET-MAD, annealed them. VASP, in r²SCAN+rVV10 without spin, then relaxed each glass's atoms and volume at 0 K. The melts were cooled under a load, which was chosen to bring six trial glasses near their measured densities. So fast a quench leaves more disorder than a real glass has, and the composition may really crystallise or unmix.", "cell": "Number 5 of 6. One cell's values scatter about the glass's.", "atoms_in_the_cell": {"Ge": 25, "Se": 50, "Te": 25}, "structure": {"method": "A learned potential's quench, last relaxed in r²SCAN+rVV10 by our DFT code.", "cubic_cell_side_angstrom": 14.856, "positions_angstrom": {"Ge": [[9.24, 0.75, 5.2], [4.96, 4.23, 9.53], [2.8, 10.59, 0.83], [5.87, 1.23, 14.19], [10.02, 10.62, 1.64], [1.73, 10.7, 4.09], [0.81, 0.63, 6.36], [0.04, 5.62, 5.4], [9.67, 0.87, 8.98], [2.89, 4.19, 7.33], [5.84, 0.57, 10.52], [6.36, 7.22, 14.71], [6.57, 2.19, 2.77], [13.02, 14.83, 8.99], [8.06, 4.06, 0.05], [8.47, 6.73, 7.59], [1.07, 8.85, 6.4], [5.58, 11.81, 10.32], [2.65, 14.17, 0.12], [3.28, 6.66, 0.06], [9.88, 13.21, 3.36], [7.33, 10.04, 7.5], [10.99, 9.44, 7.81], [3.27, 0.94, 3.75], [9.25, 8.67, 4.72]], "Se": [[7.26, 0.34, 12.41], [2.37, 5.12, 5.25], [8.52, 6.31, 14.31], [0.31, 0.72, 12.25], [5.94, 3.58, 13.97], [9.25, 10.8, 8.65], [7.1, 1.8, 5.03], [11.43, 2.04, 0.14], [7.57, 9.43, 12.11], [8.26, 12.18, 1.93], [4.21, 2.31, 10.72], [0.09, 10.96, 5.8], [0.84, 11.34, 2.0], [0.98, 1.5, 4.14], [7.45, 10.16, 5.13], [13.5, 14.54, 6.66], [9.57, 8.41, 2.41], [6.59, 7.96, 8.36], [11.74, 11.86, 2.73], [3.56, 1.06, 13.67], [6.87, 0.35, 1.29], [10.41, 0.67, 3.14], [4.31, 2.93, 2.92], [4.74, 6.62, 13.02], [9.37, 2.32, 13.93], [2.1, 8.34, 4.31], [3.92, 11.58, 4.44], [10.3, 2.02, 6.92], [1.72, 4.87, 14.83], [10.62, 7.2, 8.5], [4.18, 13.74, 10.35], [5.81, 11.78, 7.93], [10.94, 13.69, 9.07], [2.99, 9.27, 7.68], [2.97, 5.57, 9.3], [8.58, 6.46, 5.25], [11.55, 4.34, 4.3], [10.52, 10.01, 14.26], [14.44, 7.19, 7.14], [7.31, 0.47, 8.63], [3.46, 13.9, 2.31], [6.94, 5.06, 10.54], [3.33, 12.14, 13.94], [9.1, 13.28, 5.62], [8.04, 4.01, 2.41], [1.84, 8.58, 14.79], [5.23, 3.72, 7.23], [12.83, 2.3, 9.53], [11.33, 9.48, 5.48], [4.33, 0.27, 5.8]], "Te": [[13.02, 3.39, 13.5], [0.17, 13.78, 10.39], [5.07, 6.45, 1.95], [2.1, 10.43, 9.79], [4.34, 9.68, 11.17], [14.54, 6.5, 2.97], [13.13, 4.22, 2.31], [13.04, 9.84, 14.67], [0.05, 14.58, 14.58], [13.88, 11.8, 12.87], [2.5, 13.54, 6.59], [4.7, 9.99, 2.56], [0.33, 7.18, 11.76], [7.64, 12.01, 11.92], [13.2, 10.47, 8.69], [12.89, 9.65, 11.34], [10.72, 2.26, 10.96], [13.3, 3.69, 6.09], [10.97, 6.43, 11.85], [13.24, 5.99, 10.29], [1.14, 2.46, 8.19], [1.79, 4.82, 12.28], [8.35, 4.34, 8.56], [12.07, 5.83, 14.32], [6.68, 9.79, 14.55]]}}, "density": {"method": "The volume that VASP's r²SCAN+rVV10 gave after the learned potential's quench.", "known_error": "It was about 4% under the measured density in 32 chalcogenide glasses and films.", "g_per_cm3": 4.53}, "thermal_conductivity": {"method": "Calculated by the harmonic theory of Allen and Feldman, in r²SCAN+rVV10 without spin, by our plane-wave PAW DFT code. That relaxed the cell's atoms again at its volume, to 0.003 eV/Å, and found its force constants by perturbation theory, at 300 eV and Γ. They were interpolated to 4×4×4 wavevectors, with the long-ranged forces of the Born charges. A mode's diffusivity sums its couplings to the others by the heat flux, and we gave that sum's delta function a Gaussian's standard deviation of 0.36 meV, which is four spacings of the lower half of the modes. The modes have Bose–Einstein statistics, and the structure is frozen at every temperature. Anharmonicity, the long free paths of sound waves, any electrons' heat and a film's interfaces are left out.", "known_error": "It usually reads low, and it failed its check on changes. For about 35 chalcogenide glasses and films at room temperature, it gave a median of about 0.75 of the measured value, and 0.6 to 1.15 for eight in ten. Most bulk selenides read about 0.7, as did Ge₂Sb₂Te₅, the best-measured film, while one laboratory's films and two Te-rich glasses mostly read high. It followed the changes among bulk Ge–Ga–Se glasses, but among like tellurides it did worse than assuming none. Other temperatures are unchecked, and many such glasses soften or crystallise below 600 K.", "at_300_k_w_per_m_k": 0.122, "along_x_y_and_z_at_300_k_w_per_m_k": [0.107, 0.128, 0.132], "by_temperature_w_per_m_k": {"100 K": 0.112, "150 K": 0.118, "200 K": 0.12, "250 K": 0.122, "300 K": 0.122, "400 K": 0.123, "500 K": 0.124, "600 K": 0.124}}, "dielectric_response": {"method": "Perturbation theory in r²SCAN+rVV10 by our DFT code, on one shifted k-point, with the ions' part from the harmonic modes at Γ. One soft mode can dominate that part in a cell.", "known_error": "These weren't checked against measurements, and defect levels in a quenched cell's gap can inflate them. In 99 chalcogenide cells the electronic constant was a median 6% above that of a method in VASP, and the static one 9%. In this cell, the program warned that the k-points may be too few for this response.", "electronic_dielectric_constant": 7.94, "static_dielectric_constant": 10.8, "mean_born_charges_e": {"Ge": 2.45, "Se": -1.17, "Te": -0.11}}, "run_times": ["r²SCAN+rVV10 relaxation, perturbation theory with a field and Allen–Feldman sums in our DFT code (100 atoms): 3,277 s on 16 vCPUs (AMD EPYC)."]}